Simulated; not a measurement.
{"formula": "InNbO3", "space_group": "R-3", "property": "band gap under pressure", "method": {"name": "r²SCAN, from cells of slightly less and more volume with the shape and atoms relaxed, at 0 K", "program": "dft", "known_error": "In our tests of r²SCAN on nine mostly stiff crystals without moments, the gap's dE/d ln V was on average 1.0 eV from the measured one and its dE/dP 7 meV per GPa, though a soft crystal's error per GPa can be many times that."}, "notes": ["The remaining notes are on the crystal's structure and ground state.", "The gap of an oxide of Zn, Cd, In or tetravalent Sn in r²SCAN is often half the real one."], "caution": "The crystal's structure or ground state is in some doubt; see the notes after the results.", "structure": {"cell": {"a": 5.294, "c": 21.86}, "sites": [["In", "6c", 0, 0, 0.1156], ["Nb", "6c", 0, 0, 0.3419], ["O", "18f", 0.003, 0.375, 0.95]], "relaxed_in": "r²SCAN", "starting_structure": "a calculated one from the Open Quantum Materials Database"}, "values": {"gap_slope_with_pressure_meV_per_GPa": null, "gap_slope_with_log_volume_eV": 6.42, "least_direct_gap_slope_with_log_volume_eV": 6.07, "hydrostatic_bulk_modulus_GPa": null}, "ground_state": {"method": "r²SCAN", "program": "dft", "energy_above_hull_meV_per_atom": 61, "band_gap_eV": 1.09, "magnetic_order": "none"}, "notes_on_the_results": {"notes": ["With 2% less and more volume (steps of 0.02 in ln V), and the shape and atoms relaxed, the pressure changes by +0.30 and −0.21 GPa, which is a bulk modulus of 12.7 GPa. Each 1% of volume changes a by 0.04% and c by 0.91%. Since layers, chains and molecules are too easily squeezed without dispersion forces, that modulus can't be trusted, and nor can a slope per GPa, so neither counts as a result.", "The r²SCAN gap changes by −129 meV when squeezed and by +128 meV when stretched, so dE/d ln V is 6.42 eV and dE/dP is −505.9 meV per GPa.", "The least direct gap changes by −123 meV when squeezed and by +120 meV when stretched, so its dE/d ln V is 6.07 eV and its dE/dP is −478.1 meV per GPa.", "The remaining notes are on the crystal's structure and ground state.", "The crystal's relaxation moved far from the starting structure."]}, "run_times": {"this_property": ["r²SCAN relaxation in a fixed cell, 5 runs (10 atoms, 196 k-points): from 6 s (1 step) to 17 s (5 steps) on 16 vCPUs (AMD EPYC), summing to 52 s.", "r²SCAN single point with band energies, 3 runs (10 atoms, bands at 34 k-points): from 8 s (49 k-points) to 10 s (196 k-points) on 4 vCPUs (AMD EPYC), summing to 27 s.", "Together these used 16 vCPU-minutes."]}}